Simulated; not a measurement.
{"formula": "AgF", "space_group": "Fm-3m", "property": "the optical frequencies, with the atoms that move in each", "method": {"name": "lattice dynamics at Γ, starting from the crystal as relaxed in OFR2", "program": "VASP 6.6.1", "run_in": "OFR2", "as_run": ["VASP calculated the vibrations at Γ from displacements in OFR2, for the relaxed crystal."], "in_general": "The harmonic frequencies at the zone centre of the primitive cell are calculated in the ground state's own method and magnetic order, for a metal or an insulator. They leave out the longitudinal shift, anharmonicity and the rest of the zone, so they can't show that a crystal is stable. Against 15 or more crystals' measurements, r²SCAN's and HSE06's highest frequency was typically 2 or 3% off, more if soft. Our DFT code gives the force constants, or VASP the forces on displaced atoms, from which our own scripts take them. The scripts impose the crystal's symmetry and the acoustic sum rule, and find the modes."}, "notes": ["VASP calculated the vibrations at Γ from displacements in OFR2, for the relaxed crystal."], "structure": {"cell": {"a": 4.885}, "sites": [["Ag", "4a", 0, 0, 0], ["F", "4b", 0.5, 0.5, 0.5]], "relaxed_in": "OFR2", "starting_structure": "a measured one from the Crystallography Open Database"}, "values": {"lowest_optical_vibration_at_Γ_in_cm⁻¹": 193, "highest_vibration_at_Γ_without_the_longitudinal_shift_in_cm⁻¹": 193}, "notes_on_the_results": {"notes": ["Optical vibrations at Γ in cm⁻¹: 193 (×3). Its kinetic energy is 85% F and 15% Ag.", "Each element's frequency in cm⁻¹, if one of its atoms moved in every primitive cell, all in step, with the other atoms held, as a root mean square over sites and directions: Ag 75 and F 178. That leaves out the forces between an atom and its own copies, the nearest 3.5 Å away, so an atom that moved alone could be far faster. The root mean square of all the frequencies at Γ, with the three acoustic ones as zero, is 136 cm⁻¹."]}, "run_times": {"this_calculation": ["VASP, OFR2 forces in one displaced cell for Γ phonons, 4 runs (2 atoms, 19×19×19 k-mesh): 42 to 66 s each on 16 vCPUs, summing to 3.8 min."]}}